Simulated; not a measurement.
{"formula": "Ba2Ge5Si3O18", "space_group": "P-6", "property": "elastic stiffness", "method": {"name": "r²SCAN, from the stresses under strains of about 1% with the atoms relaxed, at 0 K", "program": "dft", "known_error": "In our tests of r²SCAN on semiconductors and insulators without moments, the bulk modulus was typically 6% from the measured one (167 crystals), and the shear modulus 4%, mostly too high (57)."}, "notes": ["The constants are the independent ones, in Voigt's notation, with x along a and y in the plane of a and b.", "The first three moduli are a polycrystal's, as Hill's means of Reuss's and Voigt's bounds, and they give the sound speeds and the Debye temperature. The hydrostatic bulk modulus is a single crystal's, in the limit of zero pressure. The minimum conductivity is Cahill's estimate of what vibrations alone would carry in the same solid fully disordered, at high temperature, and isn't the crystal's.", "An elastically stable crystal can still have unstable vibrations.", "The remaining notes are on the crystal's structure and ground state.", "The gap in r²SCAN is typically 20 to 30% too narrow, by our tests."], "structure": {"cell": {"a": 6.692, "c": 9.763}, "sites": [["Ba", "2g", 0, 0, 0.2532], ["Ge", "2h", "1/3", "2/3", 0.2579], ["Ge", "3j", 0.4496, 0.0247, 0], ["Si", "3k", 0.457, 0.4153, 0.5], ["O", "3j", 0.3845, 0.2518, 0], ["O", "3k", 0.4105, 0.1481, 0.5], ["O", "6l", 0.0987, 0.6666, 0.3628], ["O", "6l", 0.1152, 0.4237, 0.1487]], "relaxed_in": "r²SCAN", "starting_structure": "a calculated one from the Materials Project"}, "values": {"bulk_modulus_GPa": 125, "shear_modulus_GPa": 60.9, "young_modulus_GPa": 157, "poisson_ratio": 0.29, "elastically_stable": true, "elastic_constants_GPa": {"C11": 197, "C12": 71.5, "C13": 89.0, "C33": 245, "C44": 56.5}, "density_g_per_cm3": 4.43, "hydrostatic_bulk_modulus_GPa": 124, "bulk_modulus_bounds_GPa": [124, 126], "shear_modulus_bounds_GPa": [60.7, 61.1], "universal_anisotropy_index": 0.06, "bulk_over_shear_modulus": 2.06, "young_moduli_along_x_y_z_GPa": [155, 155, 186], "linear_compressibilities_along_x_y_z_per_TPa": [3.12, 3.12, 1.81], "longitudinal_sound_speed_km_per_s": 6.83, "transverse_sound_speed_km_per_s": 3.71, "mean_sound_speed_km_per_s": 4.14, "debye_temperature_K": 517, "minimum_lattice_thermal_conductivity_W_per_m_K": 1.4}, "ground_state": {"method": "r²SCAN", "program": "dft", "energy_above_hull_meV_per_atom": 12, "magnetic_order": "none"}, "run_times": {"this_property": ["r²SCAN relaxation in a fixed cell for the elastic constants, 2 runs (28 atoms, 75 k-points): 44 s (4 steps) and 72 s (6 steps) on 4 vCPUs (Intel Xeon 6975P-C).", "r²SCAN relaxation in a fixed cell for the elastic constants, 2 runs (28 atoms, 75 k-points): 4 s (5 steps) and 5 s (6 steps) on one H100 GPU.", "r²SCAN relaxation in a fixed cell for the elastic constants (28 atoms, 75 k-points, 6 steps): 42 s on 16 vCPUs (AMD EPYC).", "Together these used 19 vCPU-minutes and 9 s of an H100."]}}